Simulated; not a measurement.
{"formula": "Nd2BC", "space_group": "C2/m", "property": "orbital make-up of the electronic states", "method": {"name": "r²SCAN+rVV10, with Löwdin's projections of the states", "program": "our DFT code", "known_error": "In our tests on 61 crystals, our DFT code and VASP agreed within 0.05 eV on a centre and 1 point on a share nine times in ten, but another choice of orbitals often changes a share by 10 to 60% of itself, and typically moves a centre by 0.1 eV, or by 0.3 for an early metal's d and 0.7 for a metal's p."}, "notes": ["Our DFT code projects the states on free atoms' orbitals, made orthogonal by Löwdin's method, and our own script averages over energy, so counts and shares are approximate.", "A shell's centre is the mean energy of the middle 80% of its filled states, over all its element's atoms, and its marks are the means around their 10% and 90% points. Its count includes its share of the bonds, so a formally empty shell has one too.", "Energies are from the Fermi level, and states are counted down to −17 eV. A shell may have gaps between its marks, so its centre is a mean and needn't be a level. Weight in a distant band can pull a mark far out, and the centre too.", "Densities of states are of both spins, and are converged to about 5%, except beside narrow peaks and in dips. Those at the Fermi level are averaged over about 0.1 eV, so beside a steep edge they take in its tail.", "The rest of the states lies in shells that aren't named, such as most elements' outer s, or in no orbital, as between the atoms. Most metals' empty p shells aren't projected on, so their neighbours' counts and shares take in part of that weight.", "The d shell of Nd is wide enough to take in part of the neighbours' states, so its weight in the filled states and at the Fermi level can be too high.", "The remaining notes are on the crystal's structure and ground state.", "Nd is calculated as trivalent, with its 4f electrons held in the core, so their moment and levels are left out. Its PAW file is pslibrary's, regenerated with an added f projector that was set by agreement with VASP."], "values": {"filled_shells": {"Nd 5d": {"electrons_per_atom": 2.0, "centre_eV": -2.0, "lower_mark_eV": -6.7, "upper_mark_eV": -0.2}, "B 2p": {"electrons_per_atom": 2.4, "centre_eV": null, "lower_mark_eV": null, "upper_mark_eV": -1.0}, "C 2p": {"electrons_per_atom": 3.2, "centre_eV": -3.16, "lower_mark_eV": -5.3, "upper_mark_eV": -1.2}}, "states_at_the_fermi_level_per_eV_per_atom": 0.54, "mean_states_per_eV_per_atom_in_ranges_from_the_fermi_level": {"−1.5 to 0 eV": 0.58, "−0.3 to 0 eV": 0.7, "0 to 0.3 eV": 0.44, "0 to 1.5 eV": 0.54}, "shares_at_the_fermi_level_percent": {"Nd 5d": 70, "B 2p": 8, "C 2p": 8, "the rest": 14}, "states_at_the_fermi_level_per_eV_per_atom_of_its_element": {"Nd 5d": 0.75, "B 2p": 0.18, "C 2p": 0.16}}, "structure": {"cell": {"a": 13.218, "b": 3.661, "c": 9.526, "beta": 131.16}, "sites": [["Nd", "4i", 0.0598, 0, 0.3595], ["Nd", "4i", 0.2931, 0, 0.8809], ["B", "4i", 0.4249, 0, 0.3922], ["C", "4i", 0.3735, 0, 0.1978]], "relaxed_in": "r²SCAN+rVV10", "starting_structure": "a calculated one from the Materials Project"}, "ground_state": {"method": "r²SCAN+rVV10", "program": "our DFT code", "energy_above_hull_meV_per_atom": 0, "magnetic_order_without_4f_moments": "none"}, "notes_on_the_results": {"notes": ["Part of B 2p lies far down, among the s bands, which pull its lower mark down to −9.5 eV, and can pull its centre too, which comes out at −4.01 eV, so neither is given as a value.", "Within 1.5 eV of the Fermi level the density of states, per eV and atom and averaged over about 0.1 eV, is highest (0.76) at +0.50 eV. Within 1.5 eV of the Fermi level it is lowest (0.30) at the lower end of that range."]}, "run_times": {"this_property": ["Our DFT code, r²SCAN+rVV10 single point with density of states (8 atoms, 10×10×10 k-mesh, 19×19×19 k-mesh for the density of states): 81 s on 16 vCPUs (AMD EPYC)."]}}